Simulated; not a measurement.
{"formula": "MgGeO3", "space_group": "R-3", "property": "point defect", "of": {"defect": "Mg on Ge's site"}, "method": {"name": "HSE06 supercell at one k-point, with the atoms held where r²SCAN left them after a search in PBEsol, and corrected for its size", "program": "VASP 6.6.1, with our DFT code for the band gap and the permittivities, and pydefect 0.10.1 for the correction", "known_error": "This sort of defect wasn't checked systematically, but donors' levels deeper than 0.1 eV were 0.3 eV from measured ones on average, and anion vacancies' 0.5 eV; it binds localised holes less deeply than our study in r²SCAN, by up to 2 eV in the widest gaps."}, "notes": ["Charges from 0 to −2 were calculated, in a supercell of 80 atoms whose images lie 9.9 Å apart. There, at one mean-value k-point, away from Γ, VASP relaxed eleven defect structures with PBEsol, and then, with r²SCAN, the best at each charge that the defect held. A relaxation stops, often at its first step in the second functional, once it is predicted to gain under 4 meV more in the first or 8 meV in the second, and that gain is counted. One that runs out of steps may have up to 50 meV left. The size correction (after Kumagai and Oba) uses a static permittivity of 10.2.", "Only the nearest neighbours are listed, so longer bonds may be left out.", "The remaining notes are on the crystal's structure and ground state.", "The measured crystal that matches it was made under high pressure, and may be only metastable at normal pressure.", "A real form can lie above another if it is made at high pressure or temperature. DFT can also misrank two forms, as r²SCAN puts rutile above anatase, and hcp Co above bcc.", "The gap in r²SCAN is typically 20 to 30% too narrow, by our tests."], "caution": "Some of these results are doubtful; see the notes after them.", "structure": {"cell": {"a": 4.943, "c": 13.749}, "sites": [["Mg", "6c", 0, 0, 0.1415], ["Ge", "6c", 0, 0, 0.3463], ["O", "18f", 0.0175, 0.3759, 0.9227]], "relaxed_in": "r²SCAN", "starting_structure": "a measured one from the Crystallography Open Database"}, "values": {"host_band_gap_eV": 5.94, "stable_charges": [0, -1, -2], "further_charges_may_be_stable": true, "transition_levels": [{"charges": "0/-1", "above_valence_band_eV": null, "below_conduction_band_eV": null}, {"charges": "-1/-2", "above_valence_band_eV": 1.78, "below_conduction_band_eV": 4.16}]}, "ground_state": {"method": "r²SCAN", "program": "our DFT code", "energy_above_hull_meV_per_atom": 9, "magnetic_order": "none"}, "notes_on_the_results": {"notes": ["VASP then ran HSE06 on two of the defect's structures and on the perfect cell, with the atoms held. Those are the states that were stable in r²SCAN or might become so, and the hybrid hasn't tested any other charge. The valence-band top is the perfect cell's highest level, moved by r²SCAN's step from its k-point to the true top, and the gap of 5.9 eV is HSE06's by our DFT code.", "As the Fermi level rises through the gap, the defect's charge goes from 0 to −1, then −2. (0/−1) isn't settled: at a charge of 0, a further hole may well be held like the one before it, but this method can't show by how much. (−1/−2) lies 1.78 eV above the valence-band top and 4.16 eV below the conduction-band bottom. It isn't known whether the defect can turn positive.", "Counting from the valence-band top, the study from r²SCAN's energies, in the same gap, has (0/−1) not settled; (−1/−2) at 2.53 eV. That study's energy at a charge of −1 isn't plain r²SCAN's, whose self-interaction tends to spread a carrier. The trapped hole's energy is taken from its orbital, as calculated in the same structure without that carrier.", "At a charge of −2, it has 6 O at 1.96 to 2.08 Å, where Ge had 6 O at 1.86 to 1.95 Å. At a charge of −1, with one unpaired electron and 74% of the atoms' spin on one O, it has 5 O at 1.91 to 2.07 Å, where Ge had 6 O at 1.86 to 1.95 Å (of which 1 O is now 2.35 Å away).", "With self-interaction taken out, the study in r²SCAN traps a hole 2.53 eV from the valence-band top, at a charge of −1. Methods can differ by half an eV or more on such a carrier, even on one structure.", "HSE06 often makes so wide a gap too narrow, by a few tenths of an eV or, in the widest, by over 2 eV, so levels may lie further from one edge or both than is given, and one just inside the true gap may be missed.", "The remaining notes are on the crystal's structure and ground state.", "The crystal lies 9 meV per atom above another structure of this formula, a measured one (COD 9000963) in space group C2/c."]}, "run_times": {"this_property": ["Our DFT code, r²SCAN single point (10 atoms, 100 k-points): 6 s on 4 vCPUs (AMD EPYC).", "Our DFT code, HSE06 single point with band energies (10 atoms, 4×4×4 k-mesh, bands at 2 k-points): 13 s on 16 vCPUs (AMD EPYC).", "Our DFT code, r²SCAN single point with band energies (10 atoms, 6×6×6 k-mesh, bands at 4 k-points): 7 s on 4 vCPUs (AMD EPYC).", "Our DFT code, r²SCAN DFPT Γ-point phonons, permittivity and Born charges with their ground state (10 atoms, 100 k-points, further k-points of its own for the field's response): 8 s on 16 vCPUs (AMD EPYC).", "pydefect, finite-size charge corrections, 18 runs: 2 to 4 s each on 4 vCPUs, summing to 51 s.", "Its runs, timed or not, include those on the perfect crystal, and the semilocal search for the defect's structures."]}}